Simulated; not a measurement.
{"step": "Ni(tmeda)Cl2* + SiCl3* → Ni(tmeda)Cl* + SiCl4*", "abbreviations": {"tmeda": "tetramethylethylenediamine, C6H16N2"}, "face": "NiSi₂(111)", "about": "Part of a network of reactions for the thermal atomic layer deposition of NiSi2 on itself. The slab was cut from the crystal at rev-vdW-DF2's lattice (a = 5.437 Å), and is 10.9 Å thick, with its lowest 50% of atoms held and Si outermost. In rev-vdW-DF2 it had the lowest surface energy of 18 endings of 9 low-index faces that aren't polar, each in its smallest cell, at chemical potentials midway between those of the film's equilibria with its two neighbouring solids. In rev-vdW-DF2's tests of this slab with Cl, CO and an adatom, a finer k-mesh than the energies' moved an energy of adsorption by up to 0.02 eV (2.5%), a wider cell (where the site was the same) by 0.009 eV (1.1%), and more held layers by 0.01 eV (1.2%), where the percentages are of those energies' mean size.", "method": "Plane-wave PAW DFT in our DFT code. rev-vdW-DF2 made the structures and vibrations, from starts that learned potentials proposed, and r²SCAN+rVV10, optB88-vdW and RPBE are single points on those structures. optB88-vdW is close kin to rev-vdW-DF2, so their agreement shows little, and RPBE has no dispersion, so it binds large fragments too weakly. A star marks what is adsorbed. Each fragment is alone in its cell on a clean face, where a film that grows is crowded and rough. Energies are electronic, with no zero-point energy unless they say so. The slab is Ni48Si96, with its lowest 72 atoms held, in a cell of 1.54 nm² by 32.5 Å, with a dipole correction. Its k-mesh is 2×2 shifted for structures and 2×2 shifted for energies, which are extrapolated from a Gaussian smearing of 0.2 eV. Each energy had a search for lower electronic states. rev-vdW-DF2's also tested for a magnet, and the other methods have spin only where it found one. Wavenumbers are with the slab held still, so by the reduced mass the stretch of a bond to one of its atoms is too low, by up to about half where that atom is much the lighter. Reactants and products are each at their lowest found, and apart, from runs that aren't among those timed here. For a metal complex that any cycle doses, a whole silane, H2, O2, O3 and N2O, that is only among the forms in which it lands from the gas. Atoms count as bonded within 1.22 times the sum of their covalent radii plus 0.1 Å, and hollows of different stacking aren't told apart.", "search": "The learned potential PET-MAD began 36 scans and 80 guesses with the bonds half made, and refined the lowest. Another learned potential climbed from 32 copies of the lowest tops. DFT tried 2 of the lowest paths, and a lower one may exist. Moves between sites and conformers are taken to be faster than the step. One calculator jumped between all these structures, which is the likely cause of any warning on its trajectory's energy.", "known_errors": ["Against 15 barriers of small molecules on Ru, Rh, Ir and NiAl, derived from measurements (three are those of functionals that match molecular beams, one of them RPBE), the mean absolute error was 0.41 eV (46% of the mean size) in rev-vdW-DF2, 0.50 (55%) in r²SCAN+rVV10, 0.35 (39%) in optB88-vdW and 0.16 (18%) in RPBE. On average rev-vdW-DF2 put the 7 from the gas 0.56 eV (77%) too low, the 5 splittings on the surface 0.29 eV (31%) too low and the 3 recombinations 0.28 eV (22%) too high. In rev-vdW-DF2, 29 differences between them of over 0.2 eV (0.87 on average) were 58% off, and 86% had the right sign. So rev-vdW-DF2 missed our pass mark (0.2 eV and 25%, with differences under 50% off and 85% right in sign). RPBE met it. Trends between faces are barely tested. No measured case had a halogen, a precursor or a large ligand, or was on Mo or a silicide.", "In all 26 whole reactions that were checked against tabulated enthalpies (of metal halides, carbonyls and RuO₄), all four methods put the way from the gaseous precursor to the film too far uphill, by a mean 1.6 to 1.9 eV a molecule (47% to 57% of the mean size). Their spread doesn't show this error, and how it's shared among the steps is unknown.", "A random 162 steps were searched again on PET-MAD alone, about three times as hard and from another seed. In rev-vdW-DF2 its top was over 0.1 eV lower (about 14% of a typical barrier) in 24, and that much higher in 11. Only 10 of the lower ones were converged saddles that lead to the products, and those were at most 0.5 eV lower.", "As a test of the program alone, VASP made r²SCAN+rVV10 single points on the same structures for 1099 steps of smaller fragments without spin. Its barriers differed from our DFT code's by a mean 0.004 eV (0.6% of their mean size), and by at most 0.03."], "outcome": "On the lowest proposed path DFT couldn't converge this step's saddle, so the barrier is only an estimate, which may be too high or too low. The top is no stationary point: DFT relaxed it with its reacting coordinates held where PET-MAD's path was highest, and with springs on any other bond within the adsorbate that was about to part. ", "reaction_energy_eV": {"rev-vdW-DF2": -0.71, "r²SCAN+rVV10": -0.43, "optB88-vdW": -0.61, "RPBE": -0.61, "range": "0.28 eV, 47% of their mean size (0.28 eV without RPBE)", "signs": "agree"}, "in_rev-vdW-DF2": {"apart": {"Ni(tmeda)Cl2*": "Cl to 1 Si (×2)", "SiCl3*": "Si to 1 Si", "Ni(tmeda)Cl*": "Ni to 1 Ni and 2 Si; N to 1 Si; Cl to 1 Si", "SiCl4*": "no bond to the slab"}, "at_the_top": {"bonds_to_the_slab_Å": {"Cl26–Si(s)": [2.21], "Cl27–Si(s)": [2.21], "Si29–Ni(s)": [2.28], "Si29–Si(s)": [2.92, 2.92]}, "own_bonds_Å": {"Ni1–N6": 2.15, "C2–N6": 1.48, "N6–C7": 1.48, "N6–C11": 1.48, "C11–C14": 1.51, "Ni1–N17": 2.03, "C14–N17": 1.48, "N17–C18": 1.48, "N17–C22": 1.48, "Ni1–Cl26": 2.21, "Ni1–Cl27": 2.51, "Cl28–Si29": 2.12, "Si29–Cl30": 2.09, "Si29–Cl31": 2.12}, "bader_charge_e": -0.82, "bader_charges_e": {"Ni1": 0.63, "C2": 0.29, "N6": -0.94, "C7": 0.3, "C11": 0.31, "C14": 0.31, "N17": -0.94, "C18": 0.29, "C22": 0.29, "Cl26": -0.68, "Cl27": -0.7, "Cl28": -0.74, "Si29": 1.92, "Cl30": -0.74, "Cl31": -0.74}, "work_function_eV": {"clean": 4.74, "with_it": 3.57}, "d_band_centre_of_the_bonded_atoms_when_clean_eV": -2.66, "moment_of_the_cell_μB": 1.02, "largest_move_of_a_slab_atom_Å": 0.29, "wavenumbers_cm-1": "12 28 35 42 44 55 65 75 80 90 94 96 111 118 125 134 159 163 175 177 205 210 224 228 244 258 260 266 284 294 301 307 376 397 427 431 440 442 456 474 491 588 761 793 927 935 987 994 1002 1031 1046 1077 1084 1108 1144 1171 1195 1223 1226 1265 1268 1334 1367 1386 1389 1411 1418 1421 1423 1424 1436 1443 1445 1446 1450 1454 1460 2881 2894 2897 2900 2909 2923 2977 2984 2999 3003 3012 3017 3037 3054 3055 3068"}}, "notes": ["Ni(tmeda)Cl2* is taken as it lands from the gas, with no full bond from its Ni to the slab. A form with one may be much lower, and may be the one in which it lands on another face.", "SiCl4* is taken as it lands from the gas, with no full bond from its Si to the slab. A form with one may be much lower, and may be the one in which it lands on another face.", "Whatever has over nine atoms other than H is in a wider cell than the rest. Each energy is taken against its own cell's clean slab."], "run_times": ["a search for a fragment's poses with the learned potential PET-MAD (171 atoms): 3,891 s on 16 vCPUs (Intel Xeon).", "a search for a step's saddles with the learned potential PET-MAD (175 atoms): 10,253 s on 16 vCPUs (Intel Xeon).", "rev-vdW-DF2 search for a saddle and its ends in our DFT code, with the learned potential PET-MAD choosing the steps (175 atoms): 3,446 s on 16 vCPUs (AMD EPYC).", "rev-vdW-DF2 relaxation of a slab in our DFT code (144 atoms): 56 s on 16 vCPUs (AMD EPYC).", "rev-vdW-DF2 single point on a slab in our DFT code, with a search for lower electronic states, 3 runs (144 to 175 atoms): 79 to 785 s each on 16 vCPUs (AMD EPYC).", "r²SCAN+rVV10 single point on a slab in our DFT code, with a search for lower electronic states, 2 runs (144 to 175 atoms): 226 to 665 s each on 16 vCPUs (AMD EPYC).", "optB88-vdW single point on a slab in our DFT code, with a search for lower electronic states, 2 runs (144 to 175 atoms): 64 to 342 s each on 16 vCPUs (AMD EPYC).", "RPBE single point on a slab in our DFT code, with a search for lower electronic states, 2 runs (144 to 175 atoms): 70 to 428 s each on 16 vCPUs (AMD EPYC).", "searches for saddles and their ends with a learned potential, and not DFT (175 atoms): 17 s on one shared H100.", "rev-vdW-DF2 force constants of an adsorbate by finite differences in our DFT code, 6 runs (175 atoms): 1,972 to 3,358 s each on 16 vCPUs (AMD EPYC, Intel Xeon)."]}